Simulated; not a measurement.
{"formula": "LaTiPd6", "space_group": "P4/mmm", "property": "orbital make-up of the electronic states", "method": {"name": "r²SCAN, with Löwdin's projections of the states", "program": "our DFT code", "known_error": "In our tests on 61 crystals, our DFT code and VASP agreed within 0.05 eV on a centre and 1 point on a share nine times in ten, but another choice of orbitals often changes a share by 10 to 60% of itself, and typically moves a centre by 0.1 eV, or by 0.3 for an early metal's d and 0.7 for a metal's p."}, "notes": ["Our DFT code projects the states on free atoms' orbitals, made orthogonal by Löwdin's method, and our own script averages over energy, so counts and shares are approximate.", "A shell's centre is the mean energy of the middle 80% of its filled states, over all its element's atoms, and its marks are the means around their 10% and 90% points. Its count includes its share of the bonds, so a formally empty shell has one too.", "Energies are from the Fermi level, and states are counted down to −12 eV, or −17 for La 5d and Ti 3d. A shell may have gaps between its marks, so its centre is a mean and needn't be a level. Weight in a distant band can pull a mark far out, and the centre too.", "Densities of states are of both spins, and are converged to about 5%, except beside narrow peaks and in dips. Those at the Fermi level are averaged over about 0.1 eV, so beside a steep edge they take in its tail.", "The rest of the states lies in shells that aren't named, such as most elements' outer s, or in no orbital, as between the atoms. Most metals' empty p shells aren't projected on, so their neighbours' counts and shares take in part of that weight.", "The d shell of La is wide enough to take in part of the neighbours' states, so its weight in the filled states and at the Fermi level can be too high.", "The f shell of La is empty in the free atom, so its count is mixed in from other states, and its weight in the filled states and at the Fermi level depends much on the projection."], "values": {"filled_shells": {"La 5d": {"electrons_per_atom": 2.3, "centre_eV": -3.08, "lower_mark_eV": -4.9, "upper_mark_eV": -0.7}, "La 4f": {"electrons_per_atom": 0.3, "centre_eV": -2.69, "lower_mark_eV": -4.3, "upper_mark_eV": -0.9}, "Ti 3d": {"electrons_per_atom": 2.6, "centre_eV": -2.67, "lower_mark_eV": -4.8, "upper_mark_eV": -0.4}, "Pd 4d": {"electrons_per_atom": 9.3, "centre_eV": -3.08, "lower_mark_eV": -4.7, "upper_mark_eV": -1.3}}, "states_at_the_fermi_level_per_eV_per_atom": 0.25, "mean_states_per_eV_per_atom_in_ranges_from_the_fermi_level": {"−1.5 to 0 eV": 0.72, "−0.3 to 0 eV": 0.27, "0 to 0.3 eV": 0.18, "0 to 1.5 eV": 0.79}, "shares_at_the_fermi_level_percent": {"Ti 3d": 36, "Pd 4d": 14, "La 5d": 11, "La 4f": 2, "the rest": 37}, "states_at_the_fermi_level_per_eV_per_atom_of_its_element": {"La 5d": 0.22, "La 4f": 0.031, "Ti 3d": 0.72, "Pd 4d": 0.045}}, "structure": {"cell": {"a": 4.063, "c": 8.057}, "sites": [["La", "1a", 0, 0, 0], ["Ti", "1b", 0, 0, 0.5], ["Pd", "1c", 0.5, 0.5, 0], ["Pd", "1d", 0.5, 0.5, 0.5], ["Pd", "4i", 0, 0.5, 0.2743]], "relaxed_in": "r²SCAN", "starting_structure": "a calculated one from the Alexandria database"}, "ground_state": {"method": "r²SCAN", "program": "our DFT code", "energy_above_hull_meV_per_atom": 25, "magnetic_order": "none"}, "notes_on_the_results": {"notes": ["Within 1.5 eV of the Fermi level the density of states, per eV and atom and averaged over about 0.1 eV, is highest (1.86) at +1.10 eV. It stays above half of that from +0.78 to +1.43 eV. Within 1.5 eV of the Fermi level it is lowest (0.11) at +0.50 eV."]}, "run_times": {"this_property": ["Our DFT code, r²SCAN single point with density of states (8 atoms, 405 k-points, 2,048-point k-mesh for the density of states): 44 s on 4 vCPUs (AMD EPYC)."]}}